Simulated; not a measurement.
{"material": "amorphous SiO₂/largely crystalline HfO₂ with an oxide layer of 75% Sn and 25% Ge", "family": "dipole layers between amorphous silica and largely crystalline hafnia", "design": {"dopant": "Sn", "codopant": "Ge", "share": 25}, "added_cations_1e14_per_cm2": {"Ge": 1.81, "Sn": 5.44}, "method": "Learned potentials made this structure. NEP89 quenched the two films, and PET-MAD relaxed them, and then, with every mass set to 25 u, melted the middle of the stack at 5000 K, held it at 3200 K for 4.5 ps, cooled it to 1400 K in 9 ps and then to 100 K, and relaxed it. r²SCAN at 500 eV (PAW, Γ point, dipole correction) then relaxed it for up to 12 steps, towards 0.12 eV/Å. Atoms tagged 0 stayed where the potentials put them, and those tagged 2 moved as one body. The undoped stacks' and crystalline oxides' values were calculated beforehand in the DFT code, with the same PAW files. A threshold shift is the vacuum step of a blank, which is the same stack with a layer of HfO₂, less this stack's.", "check_against_measurements": "This method missed its check: for six elements, differences between mean shifts were 0.32 V off, where 0.25 was allowed and predicting no change gives 0.44. That supports a large change's direction, and not its size. The other quantities are unchecked. No measured shift was compared for Ge. No measured shift was compared for Sn.", "limits": "There is no silicon channel, gate metal or fixed charge, and the layer was put at the interface by hand. The potentials have no explicit long-range electrostatics. PET-MAD's energies favour large dipoles more than r²SCAN's do, so it probably exaggerates differences between layers. The slab's free faces can set its gap. The melt's height is fixed by an assumed volume for each oxide, which the added thickness mostly repeats.", "note": "This is one small glass. Its step scatters from glass to glass by 0.6 to 1.2 V, depending on the layer, so only the mean of many is a prediction. A state's shares are as the DFT code divides it among the atoms, and another division would give other shares.", "zero_of_the_shifts": "The blank only adds HfO₂ to HfO₂, which should shift nothing, yet its vacuum step lies 0.26 ± 0.05 V from that of the stack with no layer, for an unknown cause. So the zero of these shifts is unsure by about that much, and those from the blank were mostly more negative than the measured ones.", "threshold_shift_of_all_cells_V": {"mean": 0.03, "standard_error": 0.074, "cells": 123, "mean_from_the_stack_with_no_layer": 0.295}, "r2SCAN": {"vacuum_step_hafnia_less_silica_eV": -0.213, "slab_gap_eV": 2.811, "highest_filled_state_shares": {"O": 0.96, "Si": 0.01, "Hf": 0.01, "Sn": 0.01, "Ge": 0.01}, "lowest_empty_state_shares": {"O": 0.55, "Si": 0.06, "Hf": 0.01, "Sn": 0.36, "Ge": 0.01}, "threshold_shift_V": -1.405, "largest_force_left_eV_per_angstrom": 0.063, "dopants": {"Ge": {"effective_coordination_number": 4.89, "oxygen_bond_angstrom": 1.828, "share_of_its_oxygens_on_Si": 0.4, "share_of_its_oxygens_on_Hf": 0.6}, "Sn": {"effective_coordination_number": 5.38, "oxygen_bond_angstrom": 2.031, "share_of_its_oxygens_on_Si": 0.48, "share_of_its_oxygens_on_Hf": 0.35}}, "Si_O_Si_bridges": 39, "oxygens_on_one_Si": 17, "O_O_bonds": 0}, "structure_from_the_learned_potentials": {"cell_angstrom": [10.5, 10.5, 30.0], "elements": "O O O O O O Si Si O Si Si O Si Si O O O Si O O O O O Si O Si O O O O O O Si O O Si Si Si O Si O O O O Si O O O Si O O Si Si Si O Si O O O Si O Si O O O Si O O O Si O O O Hf O Hf O O Hf O O O O O Hf Hf O O O O O O Hf O Hf O O O O Hf O O O O O O Hf Hf Hf Hf O O Hf O O O Hf Hf O O O Hf O O O Hf Hf Hf O Hf O O O Hf Hf O O Hf O O O O O Hf Sn Ge Sn O Sn O O O O O O Sn Sn O O Sn O O O O O O O Ge", "tags": "010010110101110000001111100001100101110110010101000011100010001111111111211221122212122212112112111122211112121122222122212122222121121112112111111111111111111111111111", "positions_angstrom": [[6.141, 8.973, 7.736], [1.254, 10.044, 14.753], [9.391, 1.949, 9.495], [10.166, 5.298, 6.689], [0.936, 7.832, 10.347], [6.963, 2.756, 8.848], [8.355, 3.162, 9.657], [0.201, 8.852, 14.438], [1.742, 6.793, 5.917], [3.735, 10.258, 10.868], [8.683, 5.002, 7.296], [9.059, 0.588, 11.554], [8.07, 1.689, 12.259], [3.55, 6.848, 13.414], [5.403, 3.307, 6.89], [3.148, 7.397, 8.094], [1.824, 9.548, 8.419], [3.17, 6.574, 6.69], [3.683, 3.306, 8.868], [4.172, 9.455, 9.485], [6.986, 8.544, 12.068], [4.683, 9.805, 12.107], [8.428, 1.868, 13.815], [3.669, 2.944, 10.489], [3.263, 5.324, 13.744], [0.199, 6.823, 6.44], [8.494, 9.266, 7.012], [4.538, 7.1, 5.961], [6.724, 8.22, 5.44], [3.92, 1.356, 10.609], [3.165, 5.888, 17.221], [7.877, 6.436, 7.074], [0.592, 8.653, 9.006], [0.299, 2.755, 13.683], [10.077, 9.801, 9.489], [9.064, 0.416, 9.953], [1.455, 8.484, 11.745], [6.298, 10.113, 15.783], [7.638, 0.006, 9.25], [6.59, 6.997, 12.419], [3.523, 7.816, 14.752], [3.407, 5.007, 6.941], [8.854, 4.558, 8.869], [2.469, 3.416, 11.421], [5.357, 8.448, 6.379], [4.148, 3.27, 16.925], [4.016, 9.436, 6.721], [2.781, 8.496, 17.154], [8.147, 7.855, 6.23], [7.968, 3.675, 6.61], [6.979, 1.038, 6.902], [7.304, 10.127, 7.723], [2.829, 2.51, 16.24], [5.695, 5.108, 10.306], [0.56, 5.421, 13.071], [4.506, 4.257, 7.857], [0.11, 7.644, 7.842], [5.345, 5.358, 8.77], [3.099, 0.938, 16.49], [3.329, 9.028, 8.169], [9.567, 7.525, 5.462], [6.842, 2.643, 7.238], [7.995, 3.072, 11.271], [6.426, 9.822, 14.209], [2.221, 9.889, 11.344], [6.227, 9.898, 12.615], [5.003, 3.887, 11.007], [1.361, 5.174, 18.856], [6.652, 6.159, 10.932], [9.537, 2.756, 14.664], [2.565, 7.497, 12.325], [9.231, 9.011, 15.074], [10.364, 3.566, 24.558], [3.366, 9.122, 19.302], [1.608, 7.792, 19.072], [10.362, 10.256, 23.033], [5.112, 9.138, 22.745], [6.935, 5.22, 20.838], [5.111, 6.47, 20.386], [5.112, 6.416, 22.546], [5.113, 3.887, 22.736], [6.86, 3.567, 24.555], [5.852, 2.301, 18.48], [8.612, 9.142, 22.74], [5.192, 1.359, 20.227], [6.862, 5.005, 23.026], [10.365, 6.372, 24.498], [10.36, 1.123, 24.509], [1.66, 10.361, 19.039], [1.611, 9.137, 22.741], [6.863, 2.496, 20.743], [3.244, 5.201, 20.76], [1.611, 7.664, 24.13], [3.437, 0.042, 20.895], [3.225, 4.192, 18.696], [8.613, 3.892, 22.744], [8.646, 10.176, 19.02], [10.138, 7.818, 20.576], [0.314, 5.23, 16.515], [6.836, 9.089, 19.112], [5.12, 1.166, 22.549], [8.612, 6.419, 22.543], [3.359, 8.812, 24.56], [6.869, 10.468, 20.791], [3.497, 7.749, 20.71], [10.337, 8.324, 17.383], [7.076, 3.862, 19.174], [1.612, 2.418, 24.134], [8.623, 6.442, 20.309], [5.112, 7.666, 24.132], [4.885, 9.401, 16.18], [10.366, 0.194, 20.89], [10.364, 5.003, 23.026], [3.363, 6.37, 24.502], [1.617, 6.414, 22.544], [10.36, 8.814, 24.557], [3.362, 10.251, 23.032], [10.446, 9.239, 19.266], [6.862, 6.373, 24.501], [6.863, 8.815, 24.558], [8.613, 1.171, 22.549], [1.717, 1.35, 20.431], [1.614, 3.884, 22.74], [10.33, 5.336, 21.006], [3.364, 3.564, 24.557], [3.363, 5.002, 23.027], [8.611, 7.669, 24.128], [5.114, 2.419, 24.131], [3.365, 1.122, 24.501], [8.523, 1.231, 20.384], [1.608, 1.164, 22.552], [6.016, 6.692, 15.781], [6.808, 7.713, 20.554], [6.862, 10.257, 23.034], [10.276, 3.603, 18.004], [0.53, 2.645, 19.663], [5.134, 4.945, 19.018], [8.613, 2.418, 24.135], [5.088, 10.241, 18.959], [8.161, 7.617, 18.424], [6.867, 1.124, 24.509], [5.915, 3.516, 14.905], [8.581, 6.528, 15.844], [1.502, 6.384, 20.518], [1.34, 6.817, 17.23], [5.875, 2.794, 16.581], [4.474, 7.294, 16.669], [5.039, 7.751, 18.607], [7.022, 5.126, 15.193], [8.648, 2.5, 18.859], [5.021, 6.929, 12.732], [7.046, 4.076, 17.078], [3.414, 2.48, 19.904], [8.809, 4.262, 14.596], [7.279, 9.27, 16.811], [10.101, 5.814, 14.7], [2.966, 9.727, 15.592], [0.234, 8.676, 12.805], [0.811, 7.441, 15.097], [1.883, 3.926, 13.286], [8.85, 5.001, 18.89], [2.725, 2.803, 14.69], [6.66, 0.884, 12.134], [9.799, 2.573, 16.252], [1.824, 3.1, 17.388], [6.333, 1.152, 16.129], [7.481, 6.18, 13.438], [8.686, 8.108, 16.641]]}, "structure_after_r2SCAN": {"cell_angstrom": [10.5, 10.5, 30.0], "elements": "O O O O O O Si Si O Si Si O Si Si O O O Si O O O O O Si O Si O O O O O O Si O O Si Si Si O Si O O O O Si O O O Si O O Si Si Si O Si O O O Si O Si O O O Si O O O Si O O O Hf O Hf O O Hf O O O O O Hf Hf O O O O O O Hf O Hf O O O O Hf O O O O O O Hf Hf Hf Hf O O Hf O O O Hf Hf O O O Hf O O O Hf Hf Hf O Hf O O O Hf Hf O O Hf O O O O O Hf Sn Ge Sn O Sn O O O O O O Sn Sn O O Sn O O O O O O O Ge", "tags": "010010110101110000001111100001100101110110010101000011100010001111111111211221122212122212112112111122211112121122222122212122222121121112112111111111111111111111111111", "positions_angstrom": [[6.141, 8.973, 7.736], [1.378, 10.201, 14.491], [9.391, 1.949, 9.495], [10.166, 5.298, 6.689], [0.963, 7.795, 10.297], [6.963, 2.756, 8.848], [8.364, 3.171, 9.647], [0.306, 9.009, 14.274], [1.742, 6.793, 5.917], [3.74, 10.295, 10.845], [8.683, 5.002, 7.296], [9.048, 0.606, 11.553], [8.078, 1.753, 12.223], [3.658, 6.929, 13.258], [5.403, 3.307, 6.89], [3.148, 7.397, 8.094], [1.824, 9.548, 8.419], [3.17, 6.574, 6.69], [3.683, 3.306, 8.868], [4.172, 9.455, 9.485], [6.965, 8.638, 11.808], [4.684, 9.876, 12.101], [8.476, 1.97, 13.755], [3.707, 2.973, 10.477], [3.283, 5.455, 13.701], [0.199, 6.823, 6.44], [8.494, 9.266, 7.012], [4.538, 7.1, 5.961], [6.724, 8.22, 5.44], [3.937, 1.384, 10.584], [3.288, 6.088, 16.962], [7.877, 6.436, 7.074], [0.592, 8.653, 9.006], [0.35, 2.877, 13.511], [10.077, 9.801, 9.489], [9.064, 0.418, 9.957], [1.513, 8.493, 11.653], [6.423, 10.28, 15.558], [7.638, 0.006, 9.25], [6.683, 7.082, 12.217], [3.677, 8.001, 14.498], [3.407, 5.007, 6.941], [8.854, 4.558, 8.869], [2.494, 3.496, 11.343], [5.357, 8.448, 6.379], [4.268, 3.443, 16.665], [4.016, 9.436, 6.721], [2.882, 8.691, 16.874], [8.147, 7.855, 6.23], [7.968, 3.675, 6.61], [6.979, 1.038, 6.902], [7.304, 10.127, 7.723], [2.946, 2.661, 16.029], [5.726, 5.141, 10.3], [0.632, 5.558, 12.863], [4.506, 4.257, 7.857], [0.11, 7.644, 7.842], [5.345, 5.358, 8.77], [3.188, 1.091, 16.304], [3.329, 9.028, 8.169], [9.567, 7.525, 5.462], [6.842, 2.643, 7.238], [8.031, 3.132, 11.251], [6.628, 9.849, 14.024], [2.218, 9.931, 11.272], [6.269, 9.971, 12.471], [5.047, 3.908, 10.992], [1.465, 5.405, 18.562], [6.788, 6.168, 10.786], [9.607, 2.904, 14.517], [2.687, 7.537, 12.134], [9.345, 9.201, 14.899], [10.491, 3.782, 24.269], [3.49, 9.334, 19.03], [1.739, 8.011, 18.806], [10.489, 10.472, 22.744], [5.24, 9.354, 22.456], [7.063, 5.431, 20.547], [5.241, 6.677, 20.105], [5.239, 6.632, 22.257], [5.24, 4.102, 22.447], [6.988, 3.783, 24.267], [6.017, 2.472, 18.181], [8.739, 9.357, 22.451], [5.315, 1.564, 19.939], [6.989, 5.221, 22.737], [10.492, 6.588, 24.209], [10.487, 1.339, 24.221], [1.788, 10.581, 18.762], [1.738, 9.352, 22.452], [6.974, 2.707, 20.462], [3.359, 5.411, 20.452], [1.739, 7.88, 23.841], [3.567, 0.254, 20.607], [3.348, 4.401, 18.437], [8.74, 4.107, 22.455], [8.775, 10.372, 18.757], [10.268, 8.034, 20.304], [0.455, 5.402, 16.249], [6.954, 9.3, 18.866], [5.247, 1.381, 22.26], [8.739, 6.634, 22.254], [3.486, 9.028, 24.271], [6.988, 10.68, 20.513], [3.639, 7.966, 20.432], [10.448, 8.49, 17.159], [7.206, 4.067, 18.901], [1.739, 2.633, 23.846], [8.745, 6.656, 20.037], [5.239, 7.881, 23.844], [4.998, 9.597, 15.931], [10.498, 0.417, 20.602], [10.492, 5.219, 22.738], [3.49, 6.585, 24.213], [1.744, 6.629, 22.255], [10.488, 9.029, 24.268], [3.489, 10.466, 22.743], [10.588, 9.462, 19.006], [6.989, 6.589, 24.212], [6.99, 9.03, 24.27], [8.74, 1.387, 22.26], [1.855, 1.564, 20.154], [1.741, 4.1, 22.451], [10.452, 5.542, 20.712], [3.491, 3.78, 24.268], [3.49, 5.218, 22.738], [8.739, 7.884, 23.839], [5.241, 2.635, 23.842], [3.492, 1.338, 24.212], [8.642, 1.429, 20.115], [1.736, 1.38, 22.263], [6.096, 6.875, 15.477], [6.918, 7.928, 20.304], [6.99, 10.472, 22.745], [10.408, 3.829, 17.779], [0.701, 2.902, 19.426], [5.262, 5.138, 18.738], [8.74, 2.634, 23.846], [5.213, 10.441, 18.675], [8.256, 7.798, 18.181], [6.994, 1.34, 24.22], [6.012, 3.721, 14.641], [8.689, 6.714, 15.635], [1.61, 6.598, 20.239], [1.463, 7.005, 16.978], [5.987, 2.97, 16.311], [4.592, 7.496, 16.42], [5.171, 7.946, 18.331], [7.136, 5.308, 14.976], [8.802, 2.721, 18.628], [5.111, 6.866, 12.509], [7.165, 4.262, 16.807], [3.558, 2.682, 19.615], [8.91, 4.415, 14.402], [7.391, 9.469, 16.604], [10.182, 5.99, 14.483], [3.096, 9.924, 15.329], [0.275, 8.712, 12.665], [0.938, 7.602, 14.906], [1.929, 4.058, 13.169], [8.967, 5.223, 18.606], [2.831, 2.869, 14.462], [6.65, 0.988, 12.033], [9.903, 2.73, 16.085], [1.947, 3.298, 17.142], [6.416, 1.338, 15.788], [7.648, 6.37, 13.244], [8.791, 8.292, 16.441]]}, "run_times": ["melt and quench of 2 cells with the learned potential PET-MAD, 64 runs (168 atoms): 3,478 to 8,667 s each on 4 vCPUs (AMD EPYC).", "r²SCAN relaxation, 128 runs (168 atoms): 98 to 833 s each on 16 vCPUs (AMD EPYC, Intel Xeon).", "HSE06 single point, 4 runs (168 atoms): 520 to 907 s each on 16 vCPUs (AMD EPYC, Intel Xeon)."]}